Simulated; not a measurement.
{"formula": "CaCu3Ti4O12", "space_group": "Im-3", "property": "Bader charges", "method": {"name": "r²SCAN, with Bader's analysis of the density", "program": "our DFT code", "known_error": "In our tests on over 100 crystals, our DFT code's and VASP's mean charges of an element differed by 0.01 e in the median, and by about 0.3 e at most, in perchlorates, where our DFT code's match a calculation with all the electrons."}, "notes": ["A Bader charge is not an oxidation state: in a salt it's usually smaller, and in an alloy it also counts how the atoms share the space.", "Our own script averages the atoms' charges, and gives any maximum of the density on a bond between two like atoms of a non-metal or metalloid to those atoms.", "The remaining notes are on the crystal's structure and ground state.", "r²SCAN can choose the wrong magnetic order, or give one to a crystal that really has none."], "caution": "The crystal's structure or ground state is in some doubt; see the notes after the results.", "values": {"mean_charges_e": {"Ca": 1.6, "Cu": 1.21, "Ti": 2.35, "O": -1.22}, "mean_basin_volumes_Å3": {"Ca": 10.9, "Cu": 9.5, "Ti": 6.8, "O": 11.3}}, "structure": {"cell": {"a": 7.387}, "sites": [["Ca", "2a", 0, 0, 0], ["Cu", "6b", 0, 0.5, 0.5], ["Ti", "8c", 0.25, 0.25, 0.25], ["O", "24g", 0, 0.1777, 0.3032]], "relaxed_in": "r²SCAN", "starting_structure": "a measured one from the Crystallography Open Database"}, "ground_state": {"method": "r²SCAN", "program": "our DFT code", "energy_above_hull_meV_per_atom": 11, "magnetic_order": "antiferromagnetic"}, "notes_on_the_results": {"notes": ["The remaining notes are on the crystal's structure and ground state.", "Without a U, the gap in r²SCAN of a compound with moments on an open d shell can be several times too narrow."]}, "run_times": {"this_property": ["Our DFT code, r²SCAN single point with Bader charges (40 atoms, 108 k-points, spin-polarised): 42 s on 16 vCPUs (AMD EPYC)."]}}